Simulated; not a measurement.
{"formula": "ZnSe", "space_group": "F-43m", "property": "a dopant's or impurity's charge states, levels and formation energy", "of": {"defect": "Mg on Zn's site"}, "series": ["Guests on Zn's site in ZnSe (F-43m)", "Mg on Zn's site in different crystals"], "results": {"r²SCAN": {"method": {"name": "r²SCAN supercell at one k-point, searched from several starting structures in PBEsol, corrected for its size, and set against HSE06's band edges, with the energies of the states that are stable or nearly so from a larger supercell of 128 atoms", "program": "VASP 6.6.1 for the supercells and the alignment of the band edges, and our DFT code for the host's permittivities, gap in HSE06 and competing phases, with our own scripts for the search, the relaxations and the size correction", "known_error": "As it's run here, against 16 measured levels of s and p elements on a site (12 in Si or Ge), this method was 0.09 eV off on average, or 7% of the gap (34% at worst), where guessing mid-gap is 31% off. That passed our mark. It gave no value for 2 more. The tests of the method as it's run here weren't blind: the calculation, and our rules for which values count, were refined after results on those cases had been seen, though nothing was fitted to them. Formation energies were checked only for 8 interstitial 3d metals in Si, and were 0.43 eV (16%) from measured ones on average, and mostly too low.", "formation_energies": "They are VASP's, all raised by 0.03 eV, which is our DFT code's difference from it on single points at a charge of 0, each with its own elements. That is because VASP's PAW files here are lighter."}, "values": {"host_band_gap_in_HSE06_eV": 2.42, "stable_charges": [0], "transition_levels": [], "formation_energy_with_fermi_level_at_valence_band_top_eV": {"0": 0.12}, "formation_energy_with_fermi_level_in_mid_gap_eV": 0.12, "growth_for_these_energies": {"favours_the_defect": "most", "chemical_potentials_from_elements_at_0_K_eV": {"Mg": -1.24, "Zn": 0.0}, "in_equilibrium_with": ["solid MgSe from the Materials Project"]}}, "bader_charges": {"method": "Bader's partition of r²SCAN's density in our DFT code, on VASP's structures and spins, in units of e. They are usually much smaller than formal charges.", "by_the_cell's_charge": {"0": {"guest": 1.64, "atom_that_it_replaces": 0.84, "nearest_neighbours": [{"element": "Se", "count": 4, "mean_charge": -1.04, "in_the_perfect_crystal": -0.84}]}}}, "second_code": {"method": "Our DFT code repeated the stable states in r²SCAN as single points on VASP's structures and spins, with its own PAW files and its own energies of the elements. It then searched each for a lower electronic state, with the spin free and the atoms held. The structures, the band edges, any change in a larger supercell and any hydrogen-like estimate are taken from the first calculation, so those aren't checked.", "formation_energy_from_the_elements_in_mid_gap": {"VASP_eV": -1.16, "dft_eV": -1.12, "difference_as_percent": 2.8}, "search_by_charge": {"0": "It found no state more than 0.05 eV lower."}}}, "HSE06": {"method": {"name": "HSE06 supercell at one k-point, with the atoms relaxed from where r²SCAN left them after a search in PBEsol, and corrected for its size, with r²SCAN's changes of energy in a larger supercell of 128 atoms", "program": "Our DFT code, after the semilocal runs in VASP 6.6.1, with our own scripts for the search, the relaxations and the size correction", "known_error": "As it's run here, against 18 measured levels of s and p elements on a site (13 in Si or Ge), this method was 0.08 eV off on average, or 9% of the gap (36% at worst), and mostly too high, where guessing mid-gap is 32% off. That passed our mark. The tests of the method as it's run here weren't blind: the calculation, and our rules for which values count, were refined after results on those cases had been seen, though nothing was fitted to them."}, "values": {"host_band_gap_eV": 2.42, "stable_charges": [0], "transition_levels": []}}, "DD-RSH-CAM": {"method": {"name": "DD-RSH-CAM supercell at one k-point, with the atoms relaxed from where r²SCAN left them after a search in PBEsol, and corrected for its size, with r²SCAN's changes of energy in a larger supercell of 128 atoms", "program": "Our DFT code, after the semilocal runs in VASP 6.6.1, with our own scripts for the search, the relaxations and the size correction", "known_error": "As it's run here, against 16 measured levels of s and p elements on a site (13 in Si or Ge), this method was 0.10 eV off on average, or 10% of the gap (42% at worst), and mostly too high, where guessing mid-gap is 31% off. That passed our mark. It gave no value for 2 more. The tests of the method as it's run here weren't blind: the calculation, and our rules for which values count, were refined after results on those cases had been seen, though nothing was fitted to them."}, "values": {"host_band_gap_eV": 3.08, "stable_charges": [0], "transition_levels": []}}}, "agreement": "The functionals r²SCAN, HSE06 and DD-RSH-CAM agree that this defect stays neutral, with no donor or acceptor level. These results aren't independent: the hybrids start from r²SCAN's structures and spins, or from each other's, and try no other charge, and r²SCAN takes HSE06's band edges.", "formation_energy_from_the_elements_in_mid_gap": {"about": "The guest comes from its element at 0 K, and any atom that it replaces returns to its own, so no compound limits their chemical potentials. The Fermi level is in the middle of HSE06's gap, and each method has its own lowest charge there. The elements have r²SCAN's structures and magnetic orders in each method, but for weak moments and moves worth under 0.05 eV, and any change that r²SCAN found in a larger supercell is added in each. Unless it's noted otherwise, the r²SCAN and rev-vdW-DF2 values are VASP's, shifted by our DFT code's difference from it on single points in r²SCAN. The HSE06 value comes from the same code and supercells as its levels, with no dispersion forces. The rev-vdW-DF2 value comes from single points in VASP on r²SCAN's structures and spins, at each charge within 0.5 eV of the lowest in r²SCAN. HSE06's and rev-vdW-DF2's formation energies haven't been checked against measurements.", "r²SCAN": {"program": "VASP, shifted towards our DFT code", "charge": 0, "energy_eV": -1.12}, "HSE06": {"program": "our DFT code", "charge": 0, "energy_eV": -0.93, "by_charge_with_fermi_level_at_valence_band_top_eV": {"0": -0.93}}, "rev-vdW-DF2": {"program": "VASP, shifted towards our DFT code", "charge": 0, "energy_eV": -1.03}, "agreement": {"on_the_sign": "they agree", "spread_eV": 0.19, "spread_as_percent_of_the_mean_size": 19}}, "explaining_quantities": {"about": "These are for the first supercell, and the charges that came out stable, except those whose energy is only an estimate. Each functional relaxes from the last one's structure, and stops once it's predicted to gain under 8 meV more (16 in r²SCAN, after its first step), so distances may be a few hundredths of an Å off its own minimum, or still the last one's. One k-point can split bonds that should be equal, by as much as 6% for a soft centre in a narrow gap, and so a splitting of that size doesn't show a real distortion. A guest's move off its site may be false too. Orbitals are Kohn–Sham ones at the supercell's one k-point, which misses the band edges, and count from that functional's own valence-band top with no correction for the cell's charge, so they aren't transition levels. The nearest atoms needn't all be bonded.", "host_band_edges_on_r²SCAN's_structure_with_the_mean_potentials_aligned": {"r²SCAN": {"valence_band_top_eV": 0.0, "conduction_band_bottom_eV": 1.86}, "HSE06": {"valence_band_top_eV": -0.34, "conduction_band_bottom_eV": 2.08}}, "host_static_permittivity_in_r²SCAN_principal_values": [9.5, 9.5, 9.5], "r²SCAN": {"moments_and_shares": "within VASP's atomic spheres", "nearest_atoms_of_the_replaced_atom_Å": {"Se": [2.45, 2.45, 2.46, 2.46]}, "by_charge": {"0": {"no_atom_moved_in_this_functional": true, "nearest_atoms_Å": {"Se": [2.54, 2.54, 2.54, 2.54]}, "guest_off_its_site_Å": 0.01, "largest_move_of_a_host_atom_Å": 0.09, "the_cell's_moment_μB": 0, "highest_filled_orbital": {"eV": -0.09, "percent_on_the_guest": 0}, "lowest_empty_orbital": {"eV": 2.94, "percent_on_the_guest": 0}}}}, "HSE06": {"moments_and_shares": "Hirshfeld's and Voronoi's, in our DFT code", "nearest_atoms_of_the_replaced_atom_Å": {"Se": [2.45, 2.45, 2.46, 2.46]}, "by_charge": {"0": {"nearest_atoms_Å": {"Se": [2.51, 2.51, 2.51, 2.51]}, "guest_off_its_site_Å": 0.01, "largest_move_of_a_host_atom_Å": 0.06, "the_cell's_moment_μB": 0, "highest_filled_orbital": {"eV": -0.13, "percent_on_the_guest": 0}, "lowest_empty_orbital": {"eV": 3.56, "percent_on_the_guest": 1}}}}, "DD-RSH-CAM": {"moments_and_shares": "Hirshfeld's and Voronoi's, in our DFT code", "nearest_atoms_of_the_replaced_atom_Å": {"Se": [2.45, 2.45, 2.46, 2.46]}, "by_charge": {"0": {"nearest_atoms_Å": {"Se": [2.51, 2.51, 2.51, 2.51]}, "guest_off_its_site_Å": 0.02, "largest_move_of_a_host_atom_Å": 0.06, "the_cell's_moment_μB": 0, "highest_filled_orbital": {"eV": -0.13, "percent_on_the_guest": 0}, "lowest_empty_orbital": {"eV": 4.21, "percent_on_the_guest": 1}}}}}, "structure": {"host": {"relaxed_in": "r²SCAN", "relaxed_by": "our DFT code", "cell": {"a": 5.667}, "sites": [["Zn", "4a", 0, 0, 0], ["Se", "4c", 0.25, 0.25, 0.25]], "starting_structure": "a measured one from the Crystallography Open Database"}, "defect_in_r²SCAN": {"supercell_vectors_Å": [[-8.5, 0.0, 8.5], [0.0, 8.5, 8.5], [-8.5, 8.5, 0.0]], "the_16_nearest_atoms_from_the_guest_by_charge_Å": {"0": [["Se", 1.47, 1.47, 1.46], ["Se", 1.47, -1.46, -1.47], ["Se", -1.46, 1.47, -1.47], ["Se", -1.47, -1.46, 1.47], ["Zn", 0.0, -2.83, -2.85], ["Zn", 2.85, -2.84, 0.0], ["Zn", 0.0, -2.84, 2.85], ["Zn", -2.85, -2.84, 0.0], ["Zn", 2.85, 0.01, 2.84], ["Zn", -2.85, 0.01, 2.85], ["Zn", -2.85, 0.01, -2.85], ["Zn", 2.85, 0.01, -2.85], ["Zn", 0.0, 2.86, 2.84], ["Zn", 2.85, 2.86, -0.01], ["Zn", -2.85, 2.86, 0.0], ["Zn", 0.0, 2.86, -2.85]]}}}, "notes": {"on all the methods": ["Charges from +2 to −2 were calculated, in a supercell of 54 atoms whose images lie 12.0 Å apart. There, at one mean-value k-point, away from Γ, VASP relaxed 21 defect structures with PBEsol, and then, with r²SCAN, the best at each charge that the defect held. A relaxation stops, often at its first step in the second functional, once it is predicted to gain under 4 meV more in the first or 8 meV in the second (16 after its first step), and that gain is counted. One that runs out of steps may have up to 50 meV left. The size correction (after Kumagai and Oba) uses a static permittivity of 9.5. Of the structures in PBEsol, 4 began from random distortions, at a charge of 0. Where PBEsol left other forms near the best there, the lowest few were relaxed in r²SCAN too. Last, one in PBEsol began from the best structure of a nearby charge. That stage found no clearly lower state that is counted.", "An electron that might trap itself beside it wasn't sought.", "Only the nearest neighbours are listed, so longer bonds may be left out.", "Every value leaves out spin–orbit coupling, which in r²SCAN narrows the host's gap by 0.12 eV (7%).", "The host was relaxed with its symmetry kept. On a coarser k-mesh that both codes took, VASP's gap with the supercell's PAW files differs from our DFT code's in HSE06 by −0.020 eV (−0.8%), and in DD-RSH-CAM by −0.033 eV (−1.1%).", "DD-RSH-CAM's share of exact exchange comes from the electronic permittivity in r²SCAN, and wasn't made self-consistent. Fitted to the screening in the random-phase approximation on r²SCAN's bands, its inverse range is 1.23 Å⁻¹.", "The search can still miss a lower structure. In 91 settled defects of a random sample, twelve further random starting structures at each charge that they held lowered the least energy at some Fermi level by over 0.1 eV in 11, in r²SCAN's first supercell. The median of those falls was 0.4 eV (17% of the gap), and the largest 1.9 eV. Counting unstable charges too, 27 of 424 states fell by over 0.1 eV. This record's values include no such further random structures.", "To scale any error here, 0.1 eV is 4.1% of this crystal's gap in HSE06. The tests and other runs of ours that the methods' notes cite mostly used earlier builds of the programs."], "on r²SCAN": ["Aligned by the mean electrostatic potential, HSE06's valence-band top lies 0.34 eV below r²SCAN's, and its conduction-band bottom 0.22 eV above r²SCAN's, whose gap is 1.86 eV with the supercell's settings. Unless it is said below, a deep level stays put while those edges move, so its depth changes by that edge's shift.", "With r²SCAN, VASP also relaxed the states that are stable or nearly so in a larger supercell, of 128 atoms whose images lie 16.0 Å apart, and corrected them likewise. That changed their energies by −0.01 eV at 0. The results include those changes, while the structures are the first cell's. Any other charge takes the change of the nearest one that was repeated. Counting from the valence-band top, the first cell alone gave no level in the gap.", "The defect is neutral at every Fermi level, with no level in the gap.", "At a charge of 0, it has 4 Se at 2.54 Å, where Zn had 4 Se at 2.45 Å.", "With the Fermi level at the valence-band top, the formation energy is 1.60 eV at a charge of +2. By these runs that charge is never stable, and in a larger cell the defect may not keep it.", "HSE06 often makes so wide a gap too narrow, by a few tenths of an eV or, in the widest, by over 2 eV, so levels may lie further from one edge or both than is given, and one just inside the true gap may be missed. The edges' error also passes into the formation energies of charged states, and of those with a shallow or localised carrier.", "The chemical potentials rest on energies at 0 K in r²SCAN, by our DFT code, of the elements, the host and any competing phases, each relaxed within its symmetry and searched for lower magnetic states in small cells. Those phases were picked from lists of known and predicted crystals by earlier calculations and learned potentials' estimates, so one may have been missed. Unmeasured cells that seem to be only the host with a little of the guest weren't counted.", "The formation energy depends only on the difference between the two chemical potentials, and other pairs may give the same."], "on HSE06": ["Our DFT code then relaxed the perfect cell and two of the defect's structures in HSE06, on the same lattice. The perfect cell's atoms hardly moved. The valence-band top is the perfect cell's highest level, moved by HSE06's step from its k-point to the true top, and the gap of 2.4 eV is HSE06's by our DFT code.", "At each structure's end our DFT code searched for a lower electronic state, with the net spin free. The atoms were held in that search, so it can miss a state that is lower only once they have moved. For the states that count it found none more than 0.03 eV lower.", "With r²SCAN, VASP also relaxed the states that are stable or nearly so in a larger supercell, of 128 atoms whose images lie 16.0 Å apart, and corrected them likewise. That changed their energies by −0.01 eV at 0. HSE06 wasn't run in that cell, and its energies at those charges are given the same changes. Any other charge takes the change of the nearest one that was repeated.", "The defect is neutral at every Fermi level, with no level found in the gap. No positive state was found to be stable in the gap. No negative state was found to be stable in the gap.", "Counting from the valence-band top, the study from r²SCAN's energies, in the same gap, has no level in the gap.", "At a charge of 0, it has 4 Se at 2.51 Å, where Zn had 4 Se at 2.45 Å.", "The defect's own relaxation in HSE06 gained 0.01 eV at +2 and 0.01 eV at 0.", "HSE06 often makes so wide a gap too narrow, by a few tenths of an eV or, in the widest, by over 2 eV, so levels may lie further from one edge or both than is given, and one just inside the true gap may be missed."], "on DD-RSH-CAM": ["Our DFT code then relaxed the perfect cell and two of the defect's structures in DD-RSH-CAM, on the same lattice. The perfect cell's atoms hardly moved. The valence-band top is the perfect cell's highest level, moved by DD-RSH-CAM's step from its k-point to the true top, and the gap of 3.1 eV is DD-RSH-CAM's by our DFT code. DD-RSH-CAM's share of exact exchange falls from 100% at short range to 16% at long range, which is the inverse of the crystal's electronic permittivity, and is half way between at 0.4 Å.", "At each structure's end our DFT code searched for a lower electronic state, with the net spin free. The atoms were held in that search, so it can miss a state that is lower only once they have moved. For the states that count it found none more than 0.03 eV lower.", "With r²SCAN, VASP also relaxed the states that are stable or nearly so in a larger supercell, of 128 atoms whose images lie 16.0 Å apart, and corrected them likewise. That changed their energies by −0.01 eV at 0. DD-RSH-CAM wasn't run in that cell, and its energies at those charges are given the same changes. Any other charge takes the change of the nearest one that was repeated.", "The defect is neutral at every Fermi level, with no level found in the gap. No positive state was found to be stable in the gap (though the crossing (+2/0) lies only 0.42 eV inside the valence band). No negative state was found to be stable in the gap.", "Counting from the valence-band top, the study from r²SCAN's energies, in HSE06's gap of 2.4 eV, has no level in the gap.", "At a charge of 0, it has 4 Se at 2.51 Å, where Zn had 4 Se at 2.45 Å.", "The defect's own relaxation in DD-RSH-CAM gained 0.03 eV at +2 and 0.02 eV at 0."]}, "run_times": ["HSE06 single point, with a search for lower states, in our DFT code (54 atoms): 165 s on 8 vCPUs (AMD EPYC).", "HSE06 relaxation, with a search for lower states, in our DFT code (54 atoms): 67 s on 8 vCPUs (AMD EPYC).", "HSE06 band edges of the host in our DFT code (2 atoms): 4 s on 16 vCPUs (AMD EPYC).", "HSE06 relaxation, with a search for lower states, in our DFT code, 2 runs (54 atoms): 11 to 12 s each on one H200.", "DD-RSH-CAM single point, with a search for lower states, in our DFT code (54 atoms): 207 s on 8 vCPUs (AMD EPYC).", "DD-RSH-CAM relaxation, with a search for lower states, in our DFT code (54 atoms): 143 s on 8 vCPUs (AMD EPYC).", "DD-RSH-CAM band edges of the host in our DFT code (2 atoms): 8 s on 16 vCPUs (AMD EPYC).", "DD-RSH-CAM relaxation, with a search for lower states, in our DFT code, 2 runs (54 atoms): 19 to 22 s each on one H200.", "HSE06 single point of a reference in our DFT code, 2 runs (2 atoms): 15 to 17 s each on 8 vCPUs (AMD EPYC).", "r²SCAN single point, with a search for lower states, in our DFT code, 2 runs (54 atoms): 35 to 39 s each on 8 vCPUs (AMD EPYC).", "r²SCAN single point of a reference in our DFT code, 2 runs (2 atoms): 3 to 4 s each on 8 vCPUs (AMD EPYC)."]}